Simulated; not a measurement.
{"formula": "VSe2", "space_group": "Cmce", "property": "relaxed structure and formation energy", "method": {"name": "r²SCAN+rVV10", "program": "dft", "known_error": "On layered crystals in our tests, it missed measured formation enthalpies by 0.08 eV per atom and volumes by 1.9% on average. Its competing phases and elements may have used any of our builds. Put on one zero, their energies agreed within 0.13 meV per atom in nine of ten, but about one magnetic run in fifty ended in another state."}, "notes": ["A learned potential took the relaxation's first steps, and DFT finished it. No distortion of lower symmetry was looked for, except any that an order of spins or orbitals brings, so the crystal may be unstable against one.", "The hull is built from a list of measured and predicted phases of these elements, in the same method. Most of those were relaxed by a learned potential and then loosely by DFT, which in a few left the potential's cell as it was.", "In our tests the cohesive energies of 22 transition metals missed by 0.4 eV per atom on average, and a compound carries its elements' errors in proportion.", "A label such as Se1 counts that element's sites, in the structure's order.", "The formation energy is relative to bcc V and trigonal Se.", "Without a U, the gap in r²SCAN+rVV10 of a compound with moments on an open d shell can be several times too narrow.", "r²SCAN+rVV10 can choose the wrong magnetic order, or give one to a crystal that really has none."], "caution": "Some of these results are doubtful; see the notes after them.", "structure": {"cell": {"a": 3.341, "b": 5.77, "c": 25.736}, "sites": [["V", "8f", 0, -0.0004, 0.124], ["Se", "8f", 0, 0.1668, 0.5626], ["Se", "8f", 0, 0.1668, 0.6855]], "relaxed_in": "r²SCAN+rVV10", "before_relaxation": {"source": "a calculated one from the Alexandria database", "space_group": "Cmce", "cell": {"a": 3.345, "b": 5.793, "c": 28.528}, "sites": [["V", "8f", 0, 0.0001, 0.1237], ["Se", "8f", 0, 0.1665, 0.5676], ["Se", "8f", 0, 0.1665, 0.6798]]}}, "values": {"formation_energy_eV_per_atom": -0.848, "energy_above_hull_meV_per_atom": 8, "cohesive_energy_eV_per_atom": 4.29, "band_gap_eV": 0.35, "gap_is_direct": false, "least_direct_gap_eV": 0.63, "density_g_per_cm3": 5.59, "volume_Å3_per_atom": 20.67, "magnetic_order": "antiferromagnetic", "kind_of_order_is_decided_in_this_method": false, "net_moment_μB_per_formula_unit": 0.0, "dimensions_of_bonding": 2, "is_polar": false, "nearest_neighbours_Å": {"V–Se": 2.49}, "neighbours": {"V": "6 Se at 2.49 Å and 6 V (4 at 3.33 and 2 at 3.34 Å) [VSe₆ trigonal prism]", "Se1": "3 V at 2.49 Å", "Se2": "3 V at 2.49 Å"}, "lowest_mixture_of_other_formulas": [{"formula": "V5Se8", "space_group": "C2/m", "share_of_atoms": 0.747, "formation_energy_eV_per_atom": -0.987, "structure_is_from": "the Materials Project"}, {"formula": "V2Se9", "space_group": "C2/c", "share_of_atoms": 0.253, "formation_energy_eV_per_atom": -0.471, "structure_is_from": "the Materials Project"}], "energy_above_that_mixture_meV_per_atom": 8}, "notes_on_the_results": {"notes": ["Through its 6 Se, V shares edges with 6 V.", "The strongest bonds, judged by their lengths, form layers, and the shortest contact between those is Se–Se at 3.72 Å.", "Another structure of this formula, one built by analogy with a form of TaSe₂, in space group R3m, lies 3 meV per atom below the crystal, which counts as a tie, and has nearly the same volume.", "Another structure of this formula, one from the Materials Project in space group P-3m1, lies 3 meV per atom above the crystal, which counts as a tie, and has nearly the same volume.", "The magnetic order is undecided, since the lowest states are too close to rank with confidence.", "The gap depends on the order: in r²SCAN+rVV10 and on the same k-points, another state, with a net moment of 0.5 μB per formula unit, has a gap that is 0.09 eV narrower.", "The band gap is indirect, from Γ to a point near k = (0.67, 0, 0). The least direct gap lies at a point near k = (0.67, 0, 0). Here k is in the reciprocal axes of the conventional cell."]}, "run_times": {"relaxation_and_ground_state": ["The learned potential PET-OMat, first guess at the structure, which DFT may not use (12 atoms): 15 s on 4 vCPUs (AMD EPYC).", "r²SCAN+rVV10 single point, 6 runs (12 atoms): from 11 s (84 k-points, light settings) to 20 s (84 k-points, spin-polarised, light settings) on 4 vCPUs (AMD EPYC), summing to 1.7 min.", "r²SCAN+rVV10 single point, 18 runs (spin-polarised): from 7 s (12 atoms, 84 k-points, light settings) to 46 s (24 atoms, 96 k-points, light settings) on 16 vCPUs, summing to 5.3 min.", "r²SCAN+rVV10 relaxation, 5 runs (12 atoms, spin-polarised): from 19 s (84 k-points, 5 steps) to 31 s (200 k-points, 3 steps) on 16 vCPUs (AMD EPYC), summing to 1.9 min.", "r²SCAN+rVV10 single point with band energies, 3 runs (12 atoms, 200 k-points, spin-polarised): from 24 s (bands at 17 k-points) to 30 s (bands at 41 k-points) on 16 vCPUs (AMD EPYC), summing to 79 s.", "Together these used 2.4 vCPU-hours."]}}